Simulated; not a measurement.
{"series": "The resistance of grain boundaries in Al3Sc (L12): the misorientation of the (113) twin, on other planes through [1-10]", "what_changes": "the plane's inclination to (113). A member keeps its usual name, which may be another description of the same boundary.", "about": "These values are gathered from the members' own records, and the series may have further members that aren't given here. A pair of members is compared in the methods that have both. The methods disagree on it if two put it in opposite orders, each by more than any stated margin, and it's otherwise too close to tell if one is within that margin. Signs are counted likewise. A percentage is null where the mean size is within the margin. Agreement between methods doesn't show that they're right.", "quantities": [{"quantity": "the specific resistance at 300 K, in fΩ m²", "methods_and_checks": ["Landauer transmission from plane-wave DFT, in r²SCAN, PBEsol and LAK (the meta-GGA of Lebeda, Aschebrock and Kümmel), across one flat, ordered boundary that r²SCAN relaxed from potentials' proposals. The resistance leaves out the perfect crystals' ballistic one. We found no usable measurement of the resistance of a boundary or fault in such a compound. On elemental metals' clean boundaries this method missed its lab check, as in earlier studies, since real polycrystals resisted up to several times as much."], "members": [{"member": "Σ11 (113)[1-10] symmetric tilt boundary, at 0°", "r²SCAN": 1.74, "PBEsol": 1.72, "LAK": 1.78}, {"member": "Σ11 (332)[1-10] symmetric tilt boundary, at 90.0°", "note": "Few or none of the search's random starts led straight to this form, so a lower one may well exist. The bicrystal in which it was searched was distorted even in its grains' middles, so thicker grains may have another form.", "r²SCAN": 1.52, "PBEsol": 1.5, "LAK": 1.53}], "agreement": {"margin": 0.02, "all methods": {"on_each_member's_sign": {"agree": 2, "disagree": 0}, "on_each_pair's_order": {"agree": 1, "disagree": 0}}, "PBEsol against r²SCAN": {"on_each_member's_sign": {"agree": 2, "disagree": 0}, "on_each_pair's_order": {"agree": 1, "disagree": 0}, "mean_difference": -0.02, "mean_absolute_difference_as_percent_of_the_mean_size": 1.2, "mean_absolute_difference_in_changes_between_members_as_percent_of_their_mean_size": 0.0}, "LAK against r²SCAN": {"on_each_member's_sign": {"agree": 2, "disagree": 0}, "on_each_pair's_order": {"agree": 1, "disagree": 0}, "mean_difference": 0.025, "mean_absolute_difference_as_percent_of_the_mean_size": 1.5, "mean_absolute_difference_in_changes_between_members_as_percent_of_their_mean_size": 13.6}}}]}